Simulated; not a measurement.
{"formula": "Tb2Ti3Si4", "space_group": "P4_12_12", "property": "plasma frequency and Fermi velocity", "method": {"name": "r²SCAN", "program": "Our DFT code and BoltzTraP2 26.3.1", "known_error": "In our tests on 28 metals, its plasma frequencies missed the measured ones by 13% in the median and were mostly too high, most of all in the magnets Fe and FeSn, at 1.7 and 2.6 times the measured."}, "notes": ["BoltzTraP2 interpolated the bands from 224 irreducible k-points. The sums over the Fermi surface are at 300 K, without spin–orbit coupling. The plasma frequency is Drude's, unscreened. All electrons are taken to have one mean free path λ, which isn't calculated. Correlations that make electrons heavier are left out.", "These are the figures of the magnetic order that is given, and can change much with that order.", "The remaining notes are on the crystal's structure and ground state.", "Tb is calculated as trivalent, with its 4f electrons held in the core, so their moment and levels are left out. Its PAW file is pslibrary's, regenerated with an added f projector that was set by agreement with VASP.", "r²SCAN can give a metal moments that are too large, or that the real one lacks, and can choose the wrong order."], "structure": {"cell": {"a": 7.063, "c": 12.968}, "sites": [["Tb", "8b", 0.0009, 0.3402, 0.0338], ["Ti", "4a", 0.6717, 0.6717, 0], ["Ti", "8b", 0.0085, 0.1535, 0.6238], ["Si", "8b", 0.0476, 0.71, 0.9357], ["Si", "8b", 0.1292, 0.2038, 0.8157]], "relaxed_in": "r²SCAN", "starting_structure": "a measured one from the Crystallography Open Database"}, "values": {"plasma_frequency_eV": 1.7, "rms_fermi_velocity_1e5_m_per_s": 1.82, "resistivity_times_mean_free_path_1e-16_ohm_m2": 33.3, "lowest_plasma_frequency_eV": 1.27, "highest_plasma_frequency_eV": 1.87, "resistivity_times_mean_free_path_along_best_axis_1e-16_ohm_m2": 27.9, "resistivity_times_mean_free_path_along_worst_axis_1e-16_ohm_m2": 53.8, "spin_polarisation_of_current_percent": 5}, "ground_state": {"method": "r²SCAN", "program": "our DFT code", "energy_above_hull_meV_per_atom": 0, "magnetic_order_without_4f_moments": "ferromagnetic"}, "notes_on_the_results": {"notes": ["The plasma frequency is 1.87 eV in the ab plane and 1.27 along c, with a root mean square of 1.70.", "The resistivity times λ is 27.9 × 10⁻¹⁶ Ω m² in the ab plane and 53.8 along c, with a harmonic mean of 33.3.", "The mean plasma frequency is 1.23 eV for the majority spin and 1.17 eV for the minority spin, which add in squares. In these sums the two spins have 0.28 and 0.32 states per eV and atom, with root-mean-square velocities of 1.94 and 1.71 × 10⁵ m/s. With one relaxation time, the current's spin polarisation is 5%, in favour of the majority spin."]}, "run_times": {"this_property": ["Our DFT code, r²SCAN single point with band energies, 7 runs (36 atoms, 144 k-points, spin-polarised): from 95 s (bands at 24 k-points) to 7.8 min (bands at 320 k-points) on 16 vCPUs (AMD EPYC), summing to 34 min.", "BoltzTraP2, band interpolation and Boltzmann transport, 4 runs (36 atoms, 36 bands): from 4 s (24 irreducible k-points) to 6 s (224 irreducible k-points) on 4 vCPUs (AMD EPYC), summing to 21 s.", "Together these used 9.0 vCPU-hours."]}}